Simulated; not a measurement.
{"formula": "MnTi2O4", "space_group": "I4_1/a", "property": "orbital make-up of the electronic states", "method": {"name": "r²SCAN+U (U = 1.7 eV on Mn and 1.4 eV on Ti), with Löwdin's projections of the states", "program": "our DFT code", "known_error": "In our tests on eleven compounds of Cr to Ni, VASP's U, which acts on other orbitals than our DFT code's, gave the d states 1 to 9 points more of the valence edge, in one made the lowest empty state another band's, and moved the d states' centre up by up to 0.4 eV and the anion's p down by up to 0.6 in the five where those were compared, while another choice of orbitals often changes a share by 10 to 60% of itself."}, "notes": ["Our DFT code projects the states on free atoms' orbitals, made orthogonal by Löwdin's method, and our own script averages over energy, so counts and shares are approximate.", "A shell's centre is the mean energy of the middle 80% of its filled states, over all its element's atoms, and its marks are the means around their 10% and 90% points. Its count includes its share of the bonds, so a formally empty shell has one too.", "What a shell has below the lowest energy that is counted, as in the 2s bands of N, O and F, is left out, so its count can be short.", "Energies are from the valence-band top, and states are counted down to −12 eV. A shell may have gaps between its marks, so its centre is a mean and needn't be a level. Weight in a distant band can pull a mark far out, and the centre too.", "The U lowers the filled states of the shell that it acts on and raises the empty ones, so these figures depend on its size.", "The shares of the highest filled and the lowest empty state are means over any states that are degenerate with them. Those within 0.3 eV can differ, since a flatter band nearby can outweigh that state.", "The rest of the states lies in shells that aren't named, such as most elements' outer s, or in no orbital, as between the atoms. Most metals' empty p shells aren't projected on, so their neighbours' counts and shares take in part of that weight.", "The remaining notes are on the crystal's structure and ground state.", "In our tests on oxides, the gap in r²SCAN with a U missed measured ones by 0.5 eV on average, and was about as often too wide as too narrow.", "r²SCAN+U can choose the wrong magnetic order, or give one to a crystal that really has none.", "With a U, an order of the d orbitals can distort a crystal far more than it really does."], "caution": "The crystal's structure or ground state is in some doubt; see the notes after the results.", "values": {"filled_shells": {"Mn 3d": {"electrons_per_atom": 5.2, "centre_eV": -3.95, "lower_mark_eV": -6.4, "upper_mark_eV": -2.3}, "Ti 3d": {"electrons_per_atom": 2.1, "centre_eV": -3.47, "lower_mark_eV": -6.7, "upper_mark_eV": -0.1}, "O 2p": {"electrons_per_atom": 5.1, "centre_eV": -5.27, "lower_mark_eV": -6.8, "upper_mark_eV": -3.4}}, "shares_within_0.3_eV_of_the_valence_band_top_percent": {"Ti 3d": 85, "O 2p": 12, "Mn 3d": 2, "the rest": 2}, "shares_within_0.3_eV_of_the_conduction_band_bottom_percent": {"Ti 3d": 83, "O 2p": 9, "Mn 3d": 4, "the rest": 4}, "shares_of_the_highest_filled_state_percent": {"Ti 3d": 86, "O 2p": 12, "Mn 3d": 2, "the rest": 1}, "shares_of_the_lowest_empty_state_percent": {"Ti 3d": 83, "O 2p": 9, "Mn 3d": 3, "the rest": 5}, "other_spins_edge_below_the_valence_band_top_eV": 1.79, "other_spins_edge_above_the_conduction_band_bottom_eV": 0.45, "top_and_bottom_have_opposite_spins": false}, "structure": {"origin_choice": 2, "cell": {"a": 6.106, "c": 8.739}, "sites": [["Mn", "4a", 0, 0.25, 0.125], ["Ti", "8d", 0, 0, 0.5], ["O", "16f", 0.0119, 0.026, 0.7404]], "relaxed_in": "r²SCAN+U (U = 1.7 eV on Mn and 1.4 eV on Ti)", "starting_structure": "a calculated one from the Materials Project"}, "ground_state": {"method": "r²SCAN+U", "program": "our DFT code", "energy_above_hull_meV_per_atom": 0, "magnetic_order": "ferrimagnetic", "kind_of_order_is_decided_in_this_method": false}, "notes_on_the_results": {"notes": ["The remaining notes are on the crystal's structure and ground state.", "The crystal's relaxation began in space group Fd-3m with 14 atoms in the primitive cell, and didn't keep that symmetry.", "The lowest calculated mixture of competing phases rests on the fitted energy of Mn, with which that metal's compounds are usually off by 0.1 eV for each of its atoms, and seldom by over 0.3. Alloys and other metal-rich compounds of Mn are left out in r²SCAN+U, and one of them might lower the mixture.", "The magnetic order is undecided, since the lowest states are too close to rank with confidence.", "The gap depends on the order: in r²SCAN+U and on the same k-points, another state, with opposed spins and no net moment, has a gap that is 0.29 eV wider.", "The electrons with a U may settle in several states, and this is the lowest that a search found in this cell."]}, "run_times": {"this_property": ["Our DFT code, r²SCAN+U single point with density of states (14 atoms, 7×7×7 k-mesh, 13×13×13 k-mesh for the density of states, spin-polarised): 3.2 min on 16 vCPUs (AMD EPYC)."]}}